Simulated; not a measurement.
{"formula": "SrCa3Zn", "space_group": "Cm", "property": "Bader charges", "method": {"name": "r²SCAN, with Bader's analysis of the density", "program": "our DFT code", "known_error": "In our tests on over 100 crystals, our DFT code's and VASP's mean charges of an element differed by 0.01 e in the median, and by about 0.3 e at most, in perchlorates, where our DFT code's match a calculation with all the electrons."}, "notes": ["Sites are numbered by element in the order of the structure's list, and are given only where an element's atoms differ by 0.05 e or more.", "A Bader charge is not an oxidation state: in a salt it's usually smaller, and in an alloy it also counts how the atoms share the space.", "Our own script averages the atoms' charges, and gives any maximum of the density on a bond between two like atoms of a non-metal or metalloid to those atoms.", "The remaining notes are on the crystal's structure and ground state.", "r²SCAN can give a metal moments that are too large, or that the real one lacks, and can choose the wrong order."], "caution": "Some of these results are doubtful; see the notes after them.", "values": {"mean_charges_e": null}, "structure": {"cell": {"a": 13.712, "b": 4.17, "c": 14.511, "beta": 112.32}, "sites": [["Sr", "2a", 0, 0, 0], ["Sr", "2a", 0.1235, 0, 0.2915], ["Ca", "2a", 0.1271, 0, 0.6213], ["Ca", "2a", 0.2412, 0, 0.8996], ["Ca", "2a", 0.4395, 0, 0.3843], ["Ca", "2a", 0.4689, 0, 0.758], ["Ca", "2a", 0.7786, 0, 0.1423], ["Ca", "2a", 0.8074, 0, 0.5341], ["Zn", "2a", 0.4434, 0, 0.149], ["Zn", "2a", 0.7961, 0, 0.7573]], "relaxed_in": "r²SCAN", "starting_structure": "a calculated one from the Alexandria database"}, "ground_state": {"method": "r²SCAN", "program": "our DFT code", "energy_above_hull_meV_per_atom": 19, "magnetic_order": "ferromagnetic", "kind_of_order_is_decided_in_this_method": false}, "notes_on_the_results": {"notes": ["A run for this analysis departs from the ground state's: a moment differs by 0.31 μB. So one of the two isn't converged, or they are in different states. For that reason its figures, which follow, don't count as the crystal's values.", "Bader charges, in e, as each element's mean: Sr +0.99, Ca +0.73 and Zn −2.86.", "The density has maxima away from the nuclei, whose 0.32 electrons per formula unit belong to no atom.", "Where an element's atoms differ, their charges by site are: Sr1 +1.02, Sr2 +0.96, Ca1 +0.93, Ca2 +0.95, Ca3 +0.36, Ca4 +0.89, Ca5 +0.84, Ca6 +0.41, Zn1 −2.76 and Zn2 −2.96.", "The atoms' regions have mean volumes, in Å³, of: Sr 29.6, Ca 30.3 and Zn 65.0. They leave out 3% of the cell, where the density is under 0.001 electrons per bohr³ or belongs to no atom."]}, "run_times": {"this_property": ["Our DFT code, r²SCAN single point with Bader charges, 2 runs (10 atoms, 240 k-points, spin-polarised): 5.2 to 14 min each on 16 vCPUs (AMD EPYC)."]}}